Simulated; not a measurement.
{"formula": "Ba3Mg9Zn2", "space_group": "Immm", "property": "relaxed structure and formation energy", "method": {"name": "r²SCAN", "program": "dft", "known_error": "On alloys and other crystals with few anions or none in our tests, it missed measured formation enthalpies by 0.05 eV per atom and volumes by 1.5% on average. Its competing phases and elements may have used any of our builds. Put on one zero, their energies agreed within 0.13 meV per atom in nine of ten, but about one magnetic run in fifty ended in another state."}, "notes": ["A learned potential took the relaxation's first steps, and DFT finished it. No distortion of lower symmetry was looked for, except any that an order of spins or orbitals brings, so the crystal may be unstable against one.", "The hull is built from a list of measured and predicted phases of these elements, in the same method. Most of those were relaxed by a learned potential and then loosely by DFT, which in a few left the potential's cell as it was.", "The states at the Fermi level are averaged over about 0.1 eV.", "A label such as Ba1 counts that element's sites, in the structure's order.", "The formation energy is relative to bcc Ba, hcp Mg and hcp Zn.", "Our list of phases has no other structure of this formula, so none was compared."], "values": {"formation_energy_eV_per_atom": -0.026, "energy_above_hull_meV_per_atom": 92, "cohesive_energy_eV_per_atom": 1.77, "band_gap_eV": 0.0, "states_at_fermi_level_per_eV_per_atom": 0.61, "unenhanced_sommerfeld_coefficient_mJ_per_K2_per_mol_of_atoms": 1.44, "density_g_per_cm3": 3.01, "volume_Å3_per_atom": 29.97, "magnetic_order": "none", "dimensions_of_bonding": 3, "is_polar": false, "nearest_neighbours_Å": {"Mg–Zn": 2.87, "Mg–Mg": 2.95, "Ba–Mg": 3.64}, "neighbours": {"Ba1": "12 Mg (4 at 3.64 and 8 at 4.03 Å), 4 Zn at 4.06 Å and 2 Ba at 4.51 Å", "Ba2": "12 Mg (6 at 3.69, 4 at 3.74 and 2 at 3.94 Å), 2 Zn at 3.78 Å and 1 Ba at 4.51 Å [2 more Mg at 4.45 Å]", "Mg1": "4 Mg at 2.95 Å, 4 Zn at 3.61 Å and 4 Ba at 3.69 Å", "Mg2": "2 Zn at 2.92 Å, 5 Mg at 2.95 to 3.22 Å and 3 Ba (1 at 3.64 and 2 at 3.74 Å)", "Mg3": "1 Zn at 2.87 Å, 3 Mg (2 at 3.04 and 1 at 3.22 Å) and 5 Ba (2 at 3.69, 1 at 3.94 and 2 at 4.03 Å) [3 more Mg at 3.77 to 3.87 Å]", "Zn": "6 Mg (2 at 2.87 and 4 at 2.92 Å) and 4 Ba (2 at 3.78 and 2 at 4.06 Å) [2 more Mg at 3.61 Å]"}, "lowest_mixture_of_other_formulas": [{"formula": "BaMg2", "space_group": "P6_3/mmc", "share_of_atoms": 0.494, "formation_energy_eV_per_atom": -0.097, "structure_is_from": "the Materials Project"}, {"formula": "BaMg9Zn2", "space_group": "I4_1/amd", "share_of_atoms": 0.418, "formation_energy_eV_per_atom": -0.113, "structure_is_from": "Alexandria"}, {"formula": "BaZn5", "space_group": "Cmcm", "share_of_atoms": 0.088, "formation_energy_eV_per_atom": -0.26, "structure_is_from": "the Materials Project"}], "energy_above_that_mixture_meV_per_atom": 92}, "structure": {"cell": {"a": 4.973, "b": 11.652, "c": 14.481}, "sites": [["Ba", "2a", 0, 0, 0], ["Ba", "4i", 0, 0, 0.3116], ["Mg", "2d", 0.5, 0, 0.5], ["Mg", "8l", 0, 0.2837, 0.106], ["Mg", "8l", 0, 0.3381, 0.3238], ["Zn", "4h", 0, 0.2248, 0.5]], "relaxed_in": "r²SCAN", "before_relaxation": {"source": "a calculated one from the Alexandria database", "space_group": "Immm", "cell": {"a": 5.06, "b": 11.382, "c": 14.534}, "sites": [["Ba", "2a", 0, 0, 0], ["Ba", "4i", 0, 0, 0.3127], ["Mg", "2d", 0.5, 0, 0.5], ["Mg", "8l", 0, 0.2821, 0.1104], ["Mg", "8l", 0, 0.3458, 0.3256], ["Zn", "4h", 0, 0.2223, 0.5]]}}, "notes_on_the_results": {"notes": ["No lower state came from starting with parallel or opposed spins. The first, coarse run had moments, which died in the relaxation."]}, "run_times": {"relaxation_and_ground_state": ["The learned potential PET-MAD, first guess at the structure, which DFT may not use (14 atoms): 17 s on 4 vCPUs (Intel Xeon).", "r²SCAN single point, 4 runs (14 atoms): from 14 s (96 k-points, light settings) to 76 s (24 k-points, spin-polarised) on 4 vCPUs (Intel Xeon), summing to 2.0 min.", "r²SCAN single point, 9 runs: from 8 s (14 atoms, 81 k-points, spin-polarised, light settings) to 36 s (28 atoms, 40 k-points, spin-polarised, light settings) on 16 vCPUs, summing to 3.3 min.", "r²SCAN relaxation, 2 runs (14 atoms, 96 k-points, spin-polarised, 5 steps): 43 to 88 s each on 16 vCPUs (Intel Xeon).", "r²SCAN single point with band energies (14 atoms, 135 k-points, bands at 114 k-points): 27 s on 16 vCPUs (Intel Xeon).", "Together these used 1.7 vCPU-hours."]}}